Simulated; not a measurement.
{"formula": "Y3O4Br", "space_group": "Cmcm", "property": "point defect", "of": {"defect": "Br on O's site", "site": ["O", "4c", 0, 0.5666, 0.25]}, "method": {"name": "DD-RSH-CAM supercell at one k-point, with the atoms held where r²SCAN left them after a search in PBEsol, and corrected for its size", "program": "VASP 6.6.1, with our DFT code for the band gap and the permittivities, and pydefect 0.10.1 for the correction"}, "notes": ["The study in r²SCAN has these doubts. A charge more negative than −1 would be unusual for this defect, and isn't counted. Its last electrons may be trapped on the host's atoms beside it. Whether a charge more negative than −1 is stable isn't known, since that turns on an energy that this method can't give. The hybrid ran only on its structures, so a level beside a charge of −2 isn't settled here either.", "Only the nearest neighbours are listed, so longer bonds may be left out.", "In our tests on nine oxides of Zn, Cd or main-group metals, DD-RSH-CAM's gap was always wider than the measured one, by 0.7 eV on average. So this gap may be too wide, and levels may lie nearer one edge or both than is given.", "The remaining notes are on the crystal's structure and ground state.", "The gap in r²SCAN is typically 20 to 30% too narrow, by our tests."], "caution": "Some of these results are doubtful; see the notes after them.", "structure": {"cell": {"a": 4.064, "b": 11.721, "c": 11.616}, "sites": [["Y", "4c", 0, 0.3819, 0.25], ["Y", "8f", 0, 0.3141, 0.603], ["O", "4c", 0, 0.5666, 0.25], ["O", "4c", 0, 0.809, 0.25], ["O", "8f", 0, 0.27, 0.0896], ["Br", "4a", 0, 0, 0]], "relaxed_in": "r²SCAN", "starting_structure": "a calculated one from the Materials Project"}, "values": {"host_band_gap_eV": 7.19, "stable_charges": [1, 0, -1], "further_charges_may_be_stable": true, "transition_levels": [{"charges": "+1/0", "above_valence_band_eV": 6.1, "below_conduction_band_eV": 1.09}, {"charges": "0/-1", "above_valence_band_eV": 6.38, "below_conduction_band_eV": 0.81}]}, "ground_state": {"method": "r²SCAN", "program": "our DFT code", "energy_above_hull_meV_per_atom": 0, "magnetic_order": "none"}, "notes_on_the_results": {"notes": ["Charges from +1 to −3 were calculated, in a supercell of 80 atoms whose images lie 11.6 Å apart. There, at one mean-value k-point, away from Γ, VASP relaxed 26 defect structures with PBEsol, and then, with r²SCAN, the best at each charge that the defect held. A relaxation stops, often at its first step in the second functional, once it is predicted to gain under 4 meV more in the first or 8 meV in the second, and that gain is counted. One that runs out of steps may have up to 50 meV left. The size correction (after Kumagai and Oba) uses a static permittivity of 9.4 to 15.0 by axis. Of three sites it is on the one that is lowest at a charge of +1, by 1.43 and 1.76 eV in PBEsol. Its other charges were started only there, and on another site its levels may differ.", "VASP then ran DD-RSH-CAM on five of the defect's structures and on the perfect cell, with the atoms held. Those are the states that were stable in r²SCAN or might become so, and the hybrid hasn't tested any other charge. The valence-band top is the perfect cell's highest level, moved by r²SCAN's step from its k-point to the true top, and the gap of 7.2 eV is DD-RSH-CAM's by our DFT code. DD-RSH-CAM's share of exact exchange falls from 100% at short range to 26% at long range, which is the inverse of the crystal's electronic permittivity, and is half way between at 0.4 Å.", "As the Fermi level rises through the gap, the defect's charge seems to go from +1 to 0, then −1, then −2. (+1/0) lies 6.10 eV above the valence-band top and 1.09 eV below the conduction-band bottom. (0/−1) lies 6.38 eV above the valence-band top and 0.81 eV below the conduction-band bottom. (−1/−2) isn't settled, and came out 6.81 eV above the valence-band top and 0.38 eV below the conduction-band bottom.", "Counting from the valence-band top, the study from r²SCAN's energies, in HSE06's gap of 5.8 eV, has (+1/0) at 4.82 eV; (0/−1) at 5.32 eV; (−1/−2) at 5.70 eV. That puts (+1/0) 0.96 eV, (0/−1) 0.46 eV and (−1/−2) 0.07 eV below HSE06's conduction-band bottom. Not all of that study's levels are settled.", "At a charge of +1, it has 3 Y at 2.70 to 2.79 Å and 5 O at 3.02 to 3.28 Å, where O had 3 Y at 2.17 to 2.21 Å and 1 O at 2.84 Å, and lies 1.2 Å off the site. At a charge of 0, with one unpaired electron and 71% of the atoms' spin on three Y, it has 6 Y at 2.79 to 3.34 Å, 5 O at 2.90 to 3.28 Å and 2 Br at 3.37 Å, where O had 3 Y at 2.17 to 2.21 Å and 1 O at 2.84 Å, and lies 1.6 Å off the site. At a charge of −1, it has 5 O at 2.86 to 3.33 Å, 6 Y at 2.87 to 3.19 Å and 2 Br at 3.37 Å, where O had 3 Y at 2.17 to 2.21 Å and 1 O at 2.84 Å, and lies 1.8 Å off the site. At a charge of −2, with one unpaired electron and 61% of the atoms' spin on three Y, it has 5 O at 2.84 to 3.28 Å, 6 Y at 2.89 to 3.17 Å and 2 Br at 3.42 Å, where O had 3 Y at 2.17 to 2.21 Å and 1 O at 2.84 Å, and lies 1.8 Å off the site."], "on_the_method": {"known_error": "This sort of defect wasn't checked systematically, but donors' levels deeper than 0.1 eV were 0.4 eV from measured ones on average, and anion vacancies' 0.2 eV."}}, "run_times": {"this_property": ["Our DFT code, r²SCAN DFPT permittivity and Born charges with their ground state (16 atoms, 40 k-points, further k-points of its own for the field's response): 18 s on 16 vCPUs (AMD EPYC).", "Our DFT code, RPA@r²SCAN dielectric matrix at one q-point with its ground state (16 atoms, 3 k-points, 1,154 empty bands, 150 eV screening cutoff): 25 s on 16 vCPUs (AMD EPYC).", "Our DFT code, DD-RSH-CAM single point (16 atoms, 24 k-points): 42 s on 16 vCPUs (AMD EPYC).", "Our DFT code, DD-RSH-CAM's screened stand-in single point with band energies (16 atoms, 24 k-points, bands at 1 k-point): 51 s on 16 vCPUs (AMD EPYC).", "Our DFT code, r²SCAN single point (16 atoms, 40 k-points): 7 s on 4 vCPUs (Intel Xeon 6975P-C).", "Our DFT code, HSE06 single point with band energies (16 atoms, 24 k-points, bands at 1 k-point): 62 s on 16 vCPUs (AMD EPYC).", "Our DFT code, r²SCAN single point with band energies (16 atoms, 96 k-points, bands at 4 k-points): 12 s on 4 vCPUs (AMD EPYC).", "Our DFT code, r²SCAN DFPT Γ-point phonons, permittivity and Born charges with their ground state (16 atoms, 40 k-points, further k-points of its own for the field's response): 46 s on 16 vCPUs (AMD EPYC).", "pydefect, finite-size charge corrections, 31 runs: 2 to 3 s each on 4 vCPUs (AMD EPYC), summing to 86 s.", "Its runs, timed or not, include those on the perfect crystal, and the semilocal search for the defect's structures."]}}